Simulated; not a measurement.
{"formula": "Cs2CdCrBr6", "space_group": "I4/mmm", "property": "band gap", "method": {"name": "HSE06, without phonons or spin–orbit coupling", "program": "dft", "known_error": "In our tests on 44 magnetic insulators of 3d metals, HSE06 missed the measured gap, mostly an edge of absorption, by 0.7 eV on average, and was usually too wide."}, "notes": ["The least direct gap is taken within one spin.", "Coordinates of k are in the reciprocal axes of the conventional cell.", "The remaining notes are on the crystal's structure and ground state.", "r²SCAN+U+rVV10 can choose the wrong magnetic order, or give one to a crystal that really has none.", "With a U, an order of the d orbitals can distort a crystal far more than it really does."], "caution": "The crystal's structure or ground state is in some doubt; see the notes after the results.", "structure": {"cell": {"a": 7.627, "c": 11.024}, "sites": [["Cs", "4d", 0, 0.5, 0.25], ["Cd", "2a", 0, 0, 0], ["Cr", "2b", 0, 0, 0.5], ["Br", "4e", 0, 0, 0.2383], ["Br", "8h", 0.2633, 0.2633, 0]], "relaxed_in": "r²SCAN+U+rVV10 (U = 1 eV on Cr)", "starting_structure": "a calculated one from the Open Quantum Materials Database"}, "values": {"band_gap_eV": 1.79, "gap_type": "indirect", "valence_top_at": "Γ", "conduction_bottom_at": "zone-boundary point k = (0.5, 0.5, 0.5)", "least_direct_gap_eV": 2.04, "least_direct_gap_at": "Γ", "sizes_of_the_largest_moments_within_atomic_spheres_μB": {"Cr": 3.57}}, "ground_state": {"method": "r²SCAN+U+rVV10", "program": "dft", "energy_above_hull_meV_per_atom": 23, "band_gap_eV": 0.64, "magnetic_order": "ferromagnetic"}, "notes_on_the_results": {"notes": ["Both edges belong to the majority spin.", "The remaining notes are on the crystal's structure and ground state.", "The crystal's relaxation began in space group Fm-3m with 10 atoms in the primitive cell, and didn't keep that symmetry.", "The gap depends on the magnetic order: on the k-points of the final runs in r²SCAN+U+rVV10, an order with opposed spins at +11.1 meV per Cr has a gap about 0.4 eV wider than the given order's."]}, "run_times": {"this_property": ["HSE06 single point with band energies (10 atoms, 3×3×3 k-mesh, bands at 4 k-points, spin-polarised): 26 s on 16 vCPUs (Intel Xeon)."]}}